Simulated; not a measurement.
{"formula": "NaFe(SeO3)2", "space_group": "Pnma", "property": "refractive index and optical absorption", "method": {"name": "r²SCAN+U by independent particles, moved to HSE06's gap, without excitons, local fields, phonons or spin–orbit coupling", "program": "dft", "known_error": "We have no test on magnets, and in our tests on 54 other crystals with direct gaps over 1.2 eV, it missed the refractive index measured below the gap by 3% on average."}, "notes": ["In a magnet one shift for all transitions is crude, and those within an ion's own shell, which colour many such crystals, are missing.", "The onsets share the error of HSE06's gap. In our tests on 44 magnetic insulators of 3d metals, HSE06 missed the measured gap, mostly an edge of absorption, by 0.7 eV on average, and was usually too wide.", "The remaining notes are on the crystal's structure and ground state.", "In our tests on oxides, the gap in r²SCAN with a U missed measured ones by 0.5 eV on average, and was about as often too wide as too narrow.", "r²SCAN+U can choose the wrong magnetic order, or give one to a crystal that really has none."], "structure": {"cell": {"a": 12.56, "b": 5.383, "c": 7.939}, "sites": [["Na", "4c", 0.1104, 0.25, 0.0129], ["Fe", "4c", 0.3994, 0.25, 0.201], ["Se", "4c", 0.2075, 0.25, 0.4927], ["Se", "4c", 0.4315, 0.25, 0.7883], ["O", "4c", 0.3386, 0.25, 0.4374], ["O", "4c", 0.4795, 0.25, 0.9878], ["O", "8d", -0.0005, 0.0086, 0.8002], ["O", "8d", 0.2111, 0.0022, 0.6268]], "relaxed_in": "r²SCAN+U (U = 2.5 eV on Fe)", "starting_structure": "a calculated one from the Materials Project"}, "values": {"refractive_index_at_long_wavelengths": 1.95, "electronic_permittivity": 3.79, "refractive_index_at_589_nm": 2.02, "refractive_index_at_589_nm_by_polarisation": {"along a": 1.94, "along b": 2.08, "along c": 2.02}, "birefringence_at_long_wavelengths": 0.126, "birefringence_at_589_nm": 0.144, "abbe_number": 17, "onset_of_direct_absorption_at_1_per_μm_eV": 3.42, "onset_above_band_gap_eV": 0.04, "onset_of_direct_absorption_at_10_per_μm_eV": 3.69, "direct_absorption_at_589_nm_per_μm": 0, "efficiency_of_an_ideal_solar_cell_0.5_μm_thick_by_direct_absorption_percent": 1.6}, "ground_state": {"method": "r²SCAN+U", "program": "dft", "energy_above_hull_meV_per_atom": 0, "magnetic_order": "antiferromagnetic"}, "notes_on_the_results": {"notes": ["Every transition is moved up by 0.89 eV, which makes the least direct gap 3.40 eV, as in HSE06. The band gap in HSE06 is 3.37 eV, and without phonons nothing is absorbed between the two.", "The transition across r²SCAN+U's least direct gap, at Γ, is weak: its Kane energy 2|p|²/m is 0.02 eV, as a mean over polarisations (0.03 along a, 0.00 along b and 0.02 along c). That is summed over the 2 transitions within about 0.03 eV of the lowest. The first transition at that point whose mean Kane energy is 1 eV or more lies 2.48 eV higher.", "The polarisations' onsets lie close together: their spread, from where one reaches 1 per μm to where all do, is 0.03 eV.", "Up to 10 eV, the mean ε₂, smoothed by 0.1 eV, has peaks of 2.2 at 4.7 eV, 3.3 at 7.2 eV and 3.3 at 8.4 eV."]}, "run_times": {"this_property": ["HSE06 single point with band energies (40 atoms, 18 k-points, bands at 10 k-points, spin-polarised): 1.7 min on 32 vCPUs (AMD EPYC).", "r²SCAN+U single point with independent-particle optics (40 atoms, 105 k-points, 322 bands, k·p interpolation between the k-points, spin-polarised): 2.8 min on 16 vCPUs (AMD EPYC).", "r²SCAN+U single point with independent-particle optics (40 atoms, 105 k-points, 1 k-point for the optics, 82 empty bands, spin-polarised): 98 s on 16 vCPUs (AMD EPYC).", "Together these used 2.1 vCPU-hours."]}}